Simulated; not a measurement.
{"step": "Ir(CH2CHCH2)3* → Ir(CH2CHCH2)2(CH2CCH2)* + H*", "covered_by": "CH2CHCH2*, 5 in the cell, or 3.1 a nm²", "face": "Ir(111)", "about": "Part of a network of reactions for the thermal atomic layer deposition of Ir on itself. The slab was cut from the crystal at rev-vdW-DF2's lattice (a = 3.859 Å), and is 11.1 Å thick, with its lowest 67% of atoms held. In rev-vdW-DF2's tests of this slab with Cl, CO and an adatom, a finer k-mesh than the energies' moved an energy of adsorption by up to 0.02 eV (1.0%), a wider cell (where the site was the same) by 0.05 eV (2.3%), and more held layers by 0.06 eV (2.9%), where the percentages are of those energies' mean size.", "method": "Plane-wave PAW DFT in our DFT code. rev-vdW-DF2 made the structures and vibrations, from starts that learned potentials proposed, and r²SCAN+rVV10, optB88-vdW and RPBE are single points on those structures. optB88-vdW is close kin to rev-vdW-DF2, so their agreement shows little. RPBE has no dispersion, so it binds large fragments too weakly, to the slab and to each other. A star marks what is adsorbed. Energies are electronic, with no zero-point energy unless they say so. PET-MAD ran with D3 dispersion. The slab is Ir150, with its lowest 100 atoms held, in a cell of 1.61 nm² by 32.5 Å, with a dipole correction. Its k-mesh is 2×2 shifted for structures and 3×3 shifted for energies, which are extrapolated from a Gaussian smearing of 0.2 eV. Each energy had a search for lower electronic states. rev-vdW-DF2's also tested for a magnet, and the other methods have spin only where it found one. In a bond or a structure the slab's atoms are marked (s) and the layer's (l), and z is from the slab's highest atom under the layer alone. Atoms count as bonded within 1.22 times the sum of their covalent radii plus 0.1 Å, and hollows of different stacking aren't told apart. Wavenumbers are with the slab held still, so by the reduced mass the stretch of a bond to one of its atoms is too low, by up to about half where that atom is much the lighter. The layer is held still too, so the stretch of a heavy atom's bond to one of its light atoms can be several times too low. The layer's copies are spectators, and whatever the equation names is added to them. Every structure has that same count, which stay whole on the slab but are arranged anew, and its energy is taken against the layer alone, as its own search arranged it, which needn't be the lowest way. What is added can squeeze the spectators into the rest of a small cell, which can cost more than on a wide face at this coverage. Only a metal atom that is added, bare or in a complex, may bond to spectators, and not if one of its ligands is their like. Any other bond to one counts as another species, and so as another step. Whether such a layer would form, or last at a process's temperature, isn't tested here. Each reactant and product is at its lowest found, in a cell of its own with the whole layer. But Ir(CH2CHCH2)3* was sought by landing the free molecule, so a lower form may lie behind a barrier. A path may pass through such a form, and the values still count from the given one.", "the_layer_alone_in_rev-vdW-DF2": {"copies_by_their_bonds": {"C to 1 Ir (×3)": 5}}, "search": "The learned potential PET-MAD began 18 scans and 40 guesses with the bonds half made, tried tops in 64 further arrangements of the spectators, and refined the lowest. DFT tried 3 of its lowest paths, and a lower one may exist. Moves between sites, of the spectators too, are taken to be faster than the step.", "known_errors": ["Against 15 barriers of small molecules on Ru, Rh, Ir and NiAl, derived from measurements (three are those of functionals that match molecular beams, one of them RPBE), the mean absolute error was 0.41 eV (46% of the mean size) in rev-vdW-DF2, 0.50 (55%) in r²SCAN+rVV10, 0.35 (39%) in optB88-vdW and 0.16 (18%) in RPBE. On average rev-vdW-DF2 put the 7 from the gas 0.56 eV (77%) too low, the 5 splittings on the surface 0.29 eV (31%) too low and the 3 recombinations 0.28 eV (22%) too high. In rev-vdW-DF2, 29 differences between them of over 0.2 eV (0.87 on average) were 58% off, and 86% had the right sign. So rev-vdW-DF2 missed our pass mark (0.2 eV and 25%, with differences under 50% off and 85% right in sign). RPBE met it. Trends between faces are barely tested. No measured case had a halogen, a precursor or a large ligand, or was on Mo or a silicide.", "In all 26 whole reactions that were checked against tabulated enthalpies (of metal halides, carbonyls and RuO₄), all four methods put the way from the gaseous precursor to the film too far uphill, by a mean 1.6 to 1.9 eV a molecule (47% to 57% of the mean size). Their spread doesn't show this error, and how it's shared among the steps is unknown.", "That check is of clean faces. Among spectators only two values were checked, water's binding among O on Ru and CO's barrier to burning among O on Rh (with 0.44 of a layer, against the measured 0.5), and the mean absolute error was 0.18 eV (20% of the mean size) in rev-vdW-DF2, 0.33 (37%) in r²SCAN+rVV10, 0.18 (21%) in optB88-vdW and 0.27 (30%) in RPBE. These are too few for a pass.", "A lower arrangement may exist. A fragment that is no step's reactant has seldom had such a start.", "Of 161 random states and tops on covered faces, a search twice as long from another seed found one lower by over 0.1 eV for 29 (18%), by 1.12 eV at most, and only a higher one for 25. It found one for 1 of the 2 that had none.", "In 14 random cases with no spin in the narrower cells, VASP's r²SCAN+rVV10 gave the saddles' heights over their two ends within 0.008 eV of this program's on average (1.0% of their mean size), and 0.04 eV at worst."], "outcome": "The top is a saddle that was converged on DFT's forces, with a negative curvature along its mode. DFT relaxations from its two sides gave the structures before and after it. Those could stop at 0.05 eV/Å, so either may be a shelf and no true minimum.", "top_above_the_reactants_eV": {"covered": {"rev-vdW-DF2": 0.69, "r²SCAN+rVV10": 0.66, "optB88-vdW": 0.73, "RPBE": 0.88, "range": "0.22 eV, 30% of their mean size (0.07 eV without RPBE)"}, "clean": {"rev-vdW-DF2": 0.48, "r²SCAN+rVV10": 0.42, "optB88-vdW": 0.5, "RPBE": 0.49}}, "top_above_the_free_molecule_eV": {"covered": {"rev-vdW-DF2": -0.22, "r²SCAN+rVV10": -0.56, "optB88-vdW": -0.17, "RPBE": 2.7, "range": "3.26 eV, 357% of their mean size (0.39 eV without RPBE)", "signs": "differ, but only by RPBE's"}, "clean": {"rev-vdW-DF2": -1.0, "r²SCAN+rVV10": -1.38, "optB88-vdW": -1.03, "RPBE": 0.55}}, "rise_of_the_top_from_the_clean_face_eV": {"rev-vdW-DF2": 0.78, "r²SCAN+rVV10": 0.82, "optB88-vdW": 0.87, "RPBE": 2.15, "range": "1.37 eV, 119% of their mean size (0.09 eV without RPBE)", "signs": "agree"}, "rates": {"about": "By transition-state theory, at kT/h over the highest in free energy of the top and the two sides, with no tunnelling, diffusion or count of equivalent paths. Where two fragments meet, a constant is per site, and is to be multiplied by both coverages. The adsorbate's atoms vibrate harmonically on a rigid slab, with imaginary modes and those under 50 cm⁻¹ raised to that, which understates the entropy of what is loosely bound. They leave out the layer's own vibrations and the entropy of its arrangements. The products apart have no energy here, so no rise to them is counted.", "°C": [200, 300, 400], "forward": {"rev-vdW-DF2_zero_point_change_to_the_top_eV": -0.16, "rev-vdW-DF2_prefactor_over_the_top_at_300_°C_per_s": "2.2e+13", "log10_rate_constant_per_s": {"rev-vdW-DF2": [7.6, 8.7, 9.5], "r²SCAN+rVV10": [7.9, 9.0, 9.7], "optB88-vdW": [7.2, 8.3, 9.2], "RPBE": [5.5, 7.0, 8.0], "range": [2.4, 2.0, 1.7], "range_without_RPBE": [0.7, 0.7, 0.5]}}, "from_the_gas": {"about": "Of an ideal gas that is trapped at every collision, and then either leaves or takes this step, on 15 sites a nm². It assumes a free way to where the path begins, which may be a ready hole in the layer, so the real chance may be orders of magnitude lower.", "collisions_per_site_and_s_at_10_Pa": [4500.0, 4100.0, 3800.0], "log10_chance_per_collision_if_the_way_in_is_free": {"rev-vdW-DF2": [-1.6, -2.1, -2.4], "r²SCAN+rVV10": [0.0, 0.0, -0.2], "optB88-vdW": [-2.1, -2.6, -2.8], "RPBE": [-32.7, -27.8, -24.3], "range": [32.7, 27.8, 24.1], "range_without_RPBE": [2.1, 2.6, 2.6]}}}, "in_rev-vdW-DF2": {"apart": {"Ir(CH2CHCH2)3*": "C to 1 Ir (×2)"}, "along_the_path": {"before": {"eV_against_the_top_on_the_structures_mesh": -0.69, "parting_C13–H14_Å": 1.14, "bonded": "C to 1 Ir (×2)"}, "top": {"eV_against_the_top_on_the_structures_mesh": 0.0, "parting_C13–H14_Å": 1.66, "bonded": "C to 1 Ir (×2); H to 1 Ir"}, "after": {"eV_against_the_top_on_the_structures_mesh": -0.23, "parting_C13–H14_Å": 2.38, "bonded": "C to 1 Ir (×2); H to 1 Ir"}}, "at_the_top": {"bonds_to_the_slab_Å": {"C10–Ir(s)": [2.11], "H14–Ir(s)": [1.67], "C15–Ir(s)": [2.16]}, "own_bonds_Å": {"Ir1–C2": 2.21, "Ir1–C5": 2.12, "C2–C5": 1.42, "Ir1–C7": 2.11, "C5–C7": 1.45, "Ir1–C13": 2.03, "C10–C13": 1.47, "C13–C15": 1.47, "Ir1–C18": 2.32, "Ir1–C21": 2.2, "C18–C21": 1.41, "Ir1–C23": 2.2, "C21–C23": 1.43}, "bader_charge_e": -0.01, "bader_charges_e": {"Ir1": 0.57, "C2": -0.11, "C5": -0.09, "C7": -0.07, "C10": -0.12, "C13": -0.13, "C15": -0.1, "C18": -0.13, "C21": -0.08, "C23": -0.12}, "work_function_eV": {"the_layer_alone": 4.1, "with_it": 3.91}, "wavenumbers_cm-1": "401i 25 45 55 74 82 99 119 150 168 188 229 278 302 332 359 374 412 442 458 491 506 545 592 630 674 695 730 741 778 788 800 853 904 909 910 917 936 945 958 971 981 992 1000 1006 1035 1154 1162 1188 1199 1208 1212 1364 1369 1383 1400 1443 1452 1456 1488 1545 2880 2911 2967 2998 3016 3018 3022 3023 3027 3036 3078 3103 3106 3124", "to_the_nearest_spectators_Å": ["H4–H(l) 1.99", "H17–H(l) 2.21", "Ir1–H(l) 2.27"], "structure_Å": "Ir1 0.00 0.00 3.91; C2 0.59 2.11 3.63; H3 0.38 2.64 4.56; H4 0.22 2.57 2.72; C5 1.69 1.22 3.54; H6 2.18 1.04 2.58; C7 1.93 0.37 4.69; H8 1.85 0.80 5.70; H9 2.66 -0.43 4.59; C10 -0.54 -2.01 1.91; H11 -1.52 -1.69 2.29; H12 -0.38 -3.07 2.21; C13 0.60 -1.21 2.40; H14 0.55 0.16 1.45; C15 1.93 -1.73 2.04; H16 2.75 -1.13 2.44; H17 2.01 -2.77 2.42; C18 -1.15 0.65 5.81; H19 -1.75 1.56 5.78; H20 -0.39 0.60 6.59; C21 -1.67 -0.53 5.24; H22 -2.63 -0.49 4.71; C23 -0.83 -1.67 5.08; H24 -0.09 -1.90 5.85; H25 -1.23 -2.54 4.55; Ir(s) -0.54 -1.97 -0.19; Ir(s) 0.84 0.42 -0.18; Ir(s) 2.20 -1.94 -0.09; H(l) 1.63 3.87 2.17; H(l) 3.54 -4.35 2.54; H(l) -1.68 0.52 2.48"}}, "notes": ["The two faces' tops are bound in unlike ways, so their difference includes a change of path.", "In RPBE the reactant lies above the free molecule at this structure, so barriers and rates from that state mean little there."], "doubts": ["The barrier to getting through the layer from the gas has no estimate here, and may be what limits this step."], "run_times": ["a search for a fragment's layers with the learned potential PET-MAD (246 atoms): 9,008 s on 16 vCPUs (AMD EPYC).", "anneals by molecular dynamics, and relaxations with a learned potential, and not DFT (190 atoms): 120 s on one shared H100.", "relaxations with a learned potential, and not DFT (190 atoms): 2 s on one shared H100.", "rev-vdW-DF2 relaxation of a slab in our DFT code, 4 runs (190 atoms): 418 to 828 s each on 16 vCPUs (Intel Xeon).", "a run of our DFT code that needed more memory, 2 runs (190 atoms): 377 to 588 s each on 16 vCPUs (AMD EPYC, Intel Xeon).", "rev-vdW-DF2 single point on a slab in our DFT code, with a search for lower electronic states, 3 runs (190 to 215 atoms): 976 to 2,259 s each on 32 vCPUs (AMD EPYC, Intel Xeon).", "a search for a fragment's poses with the learned potential PET-MAD (175 atoms): 2,022 s on 16 vCPUs (AMD EPYC).", "a search for a step's saddles with the learned potential PET-MAD, 2 runs (175 to 215 atoms): 3,403 to 3,866 s each on 16 vCPUs (AMD EPYC).", "a search for a fragment's poses among spectators with the learned potential PET-MAD (215 atoms): 947 s on 16 vCPUs (AMD EPYC).", "rev-vdW-DF2 search for a saddle and its ends in our DFT code, with the learned potential PET-MAD choosing the steps (215 atoms): 6,368 s on 16 vCPUs (Intel Xeon).", "r²SCAN+rVV10 single point on a slab in our DFT code, with a search for lower electronic states (190 atoms): 832 s on 16 vCPUs (AMD EPYC).", "optB88-vdW single point on a slab in our DFT code, with a search for lower electronic states (190 atoms): 745 s on 16 vCPUs (Intel Xeon).", "RPBE single point on a slab in our DFT code, with a search for lower electronic states (190 atoms): 279 s on 16 vCPUs (Intel Xeon).", "rev-vdW-DF2 single point on a slab in our DFT code, with a search for lower electronic states (190 atoms): 180 s on 16 vCPUs (Intel Xeon).", "r²SCAN+rVV10 single point on a slab in our DFT code, with a search for lower electronic states (215 atoms): 636 s on 32 vCPUs (AMD EPYC).", "optB88-vdW single point on a slab in our DFT code, with a search for lower electronic states (215 atoms): 474 s on 32 vCPUs (Intel Xeon).", "RPBE single point on a slab in our DFT code, with a search for lower electronic states (215 atoms): 134 s on 32 vCPUs (AMD EPYC).", "rev-vdW-DF2 force constants of an adsorbate by finite differences in our DFT code, 5 runs (215 atoms): 1,763 to 5,042 s each on 16 vCPUs (AMD EPYC, Intel Xeon)."]}